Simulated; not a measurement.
{"about": "The threshold displacement energy is the least kinetic energy that one atom of a crystal has to be given for a defect to be left behind. It decides which ions and electrons damage the crystal in plasma etching, ion implantation and electron microscopy, and it depends strongly on the direction of the kick.", "case": "Te, bonded to 3 Sb, in Sb2Te3 (tetradymite structure), kicked in one direction (about 3° off [0 0 0 1], 53° from pointing at a bonded neighbour)", "series": ["Displacing Te, bonded to 3 Sb, in Sb2Te3 (tetradymite structure), as the kick's direction (indexed in hexagonal axes) changes", "Displacing an atom X, bonded to 3 A, in crystals A2X3 of the tetradymite structure, with the kick's direction fixed (about 3° off [0 0 0 1], 53° from pointing at a bonded neighbour), as the crystal changes"], "method": "Born–Oppenheimer molecular dynamics in r²SCAN, in VASP (plane waves to 300 eV, the PAW files Sb, Te, one mean-value k-point, no spin, and Gaussian smearing of 0.1 eV), in a cell of 140 atoms at the lattice constants of r²SCAN+rVV10. One atom of the relaxed crystal is given the kick, and our own velocity Verlet integrator moves the atoms on VASP's forces. Friction on the half of the atoms that lie farthest from the kick stands in for the rest of the crystal. A trajectory ends once every atom is back on a site of its own element, though not necessarily its first one, or once the damage has stopped changing. What is left is then relaxed, and counts as damage if an atom is still out of place and the cell lies over 0.5 eV above the perfect one. The kick is raised in strides of 20%, or more while no atom gets far, and the first stride that leaves damage is halved. Where an atom first went over 1.8 bonds and came back, at under two thirds of the threshold, the kicks 9.5% on either side are tried too. This is the bulk crystal, in which the next layer stops an atom that would leave a monolayer.", "limits": "The nuclei are classical and start at rest, with no thermal or zero-point motion, which would blur the threshold. The electrons stay in their lowest state without spin, so excited states and doping play no part. The cell as a whole is neutral, though a vacancy and an interstitial in it can take opposite charges. Damage counts as lasting if it's still there at the end, however small the barrier to its healing, so much of it may not survive at room temperature. A stronger kick doesn't always leave more damage, and a narrow window of damage can be missed between the kicks that were tried, or below them.", "tests_of_the_method": "The cell's size, the friction and the rules for ending a trajectory were tested without DFT, on 180 thresholds in eight classical models of Si, diamond, SiC, GaN, CdTe, quartz and MgO, against longer runs in cells of about 4,000 atoms with no friction, and with the damage relaxed in both. Of the thresholds for any damage, 60% were the same and 86% within 20%, but 8% differed by over a factor of 1.5, and those for a vacancy and an interstitial did about as well. In the same models a search in steps of 9.5% found a lower window of damage in a tenth of the cases, a median 30% lower. The PAW files' errors at short range are from two free atoms' energy in r²SCAN, in VASP at 400 eV, less that with all electrons, in PySCF. Of 24 relaxed vacancy–interstitial pairs that were drawn at random (in Al2O3, AlN, GaAs, Ge, MgO, Si3N4, SiC, SiGe, SiO2), and run for 0.5 ps at about 250 K, 24 lasted. ", "lab_check": "In crystals of this sort these thresholds haven't been checked against measurements. In oxides, the same method's least thresholds for O came out 60% and 72% under two measured ones.", "crystal_in_r²SCAN": {"name": "Sb2Te3 (tetradymite structure)", "axes_in_which_directions_are_indexed_Å": {"a": [4.286, 0.0, 0.0], "b": [-2.143, 3.712, 0.0], "c": [0.0, 0.0, 31.085]}, "volume_per_atom_Å³": 32.96, "masses_Da": {"Sb": 121.76, "Te": 127.6}, "shortest_distance_between_the_supercell's_images_Å": 17.2, "the_struck_atom's_bonds_Å": {"Sb": [2.99, 3.0, 3.01]}, "note": "The cell, and so its axes and volume, are r²SCAN+rVV10's.", "the_struck_atom's_Bader_charge": -0.34, "mean_Bader_charges": {"Sb": 0.59, "Te": -0.39}}, "direction": {"name": "about 3° off [0 0 0 1], 53° from pointing at a bonded neighbour", "unit_vector": [-0.05, 0.014, 0.999], "atoms_near_its_line": [{"element": "Sb", "ahead_Å": 1.58, "aside_Å": 2.57}, {"element": "Sb", "ahead_Å": 1.73, "aside_Å": 2.44}, {"element": "Sb", "ahead_Å": 1.79, "aside_Å": 2.41}, {"element": "Te", "ahead_Å": 3.58, "aside_Å": 2.61}, {"element": "Te", "ahead_Å": 3.64, "aside_Å": 2.54}, {"element": "Te", "ahead_Å": 3.79, "aside_Å": 2.28}]}, "threshold_displacement_energy_in_r²SCAN": {"for_any_lasting_damage": {"eV": 11.4, "between_eV": [10.9, 11.9]}, "for_a_vacancy_and_an_interstitial": {"eV": 11.4, "between_eV": [10.9, 11.9]}, "about": "Each is the middle of the two kicks that it lies between. The second needs an empty site: one that is left over when as many sites as possible are each given an atom of their own, within 0.8 of their shortest bond, or 0.65 for an atom of another element that has a nearer site. The second is usually sought up to three times the first, or 153 eV. The first also counts switched bonds and swapped atoms, if they cost over 0.5 eV. Either counts damage among any of the crystal's elements, and not only the struck one."}, "kicks_tried_in_r²SCAN": [{"kick_eV": 6.91, "outcome": "no damage: the crystal healed", "farthest_move_of_the_struck_atom_Å": 2.48, "most_kinetic_energy_of_another_atom_eV": 0.7, "fs": 617, "steps": 94, "drift_in_energy_as_percent_of_the_kick": 0.0}, {"kick_eV": 8.29, "outcome": "no damage: the crystal healed", "farthest_move_of_the_struck_atom_Å": 2.8, "most_kinetic_energy_of_another_atom_eV": 0.7, "fs": 635, "steps": 100, "drift_in_energy_as_percent_of_the_kick": -0.2}, {"kick_eV": 9.95, "outcome": "no damage: the crystal healed", "farthest_move_of_the_struck_atom_Å": 3.12, "most_kinetic_energy_of_another_atom_eV": 0.8, "fs": 661, "steps": 107, "drift_in_energy_as_percent_of_the_kick": 0.0}, {"kick_eV": 10.9, "outcome": "no damage: the crystal healed", "farthest_move_of_the_struck_atom_Å": 3.27, "most_kinetic_energy_of_another_atom_eV": 0.8, "fs": 682, "steps": 111, "drift_in_energy_as_percent_of_the_kick": -0.2}, {"kick_eV": 11.9, "outcome": "damage (empty sites: 1 Sb; atoms between sites or sharing one: 1 Sb)", "farthest_move_of_the_struck_atom_Å": 3.4, "most_kinetic_energy_of_another_atom_eV": 1.0, "stored_energy_eV": 1.1, "fs": 1364, "steps": 198, "drift_in_energy_as_percent_of_the_kick": -0.1}], "course_of_the_weakest_damaging_kick_in_r²SCAN": {"kick_eV": 11.9, "columns": ["fs", "the struck atom's distance from its site, Å", "its kinetic energy, eV", "the cell's potential energy, eV"], "rows": [[7.85, 0.33, 11.61, 0.29], [10.54, 0.44, 11.37, 0.53], [16.0, 0.67, 10.69, 1.19], [24.58, 1.0, 9.32, 2.43], [37.08, 1.44, 7.46, 3.71], [54.73, 2.0, 5.78, 4.17], [79.61, 2.66, 3.54, 5.62], [116.38, 3.27, 0.61, 7.91], [176.38, 3.35, 0.09, 8.82], [266.38, 2.8, 0.47, 7.77], [393.88, 1.4, 1.39, 6.79], [591.6, 0.95, 0.09, 6.01], [884.1, 0.74, 0.26, 5.33], [1319.1, 0.3, 0.02, 4.06]], "highest_potential_energy": {"eV": 9.07, "as_percent_of_the_kick": 76, "fs": 318.9, "the_struck_atom's_distance_from_its_site_Å": 2.3}, "most_kinetic_energy_of_another_atom": {"element": "Sb", "eV": 1.0, "fs": 146.4}, "closest_approaches_Å": {"Sb–Sb": 3.22, "Sb–Te": 2.52, "Te–Te": 2.77}, "error_of_the_PAW_files_for_two_free_atoms_that_close_as_percent_of_the_kick": "No two atoms came within the range that was tested."}, "what_it_leaves_in_r²SCAN": {"kick_eV": 11.9, "the_struck_atom_ends": "on its own site, 0.0 Å from its start", "empty_sites": [{"element": "Sb", "from_the_struck_atom's_site_Å": 5.66}], "atoms_out_of_place": 1, "those_atoms": [{"atom": "another Sb (number 0)", "moved_Å": 2.58, "nearest_site": "Sb", "from_that_site_Å": 2.58, "from_the_nearest_empty_site_or_its_periodic_image_Å": 2.58, "neighbours_Å": [["Te", 2.88], ["Te", 2.88], ["Te", 2.89], ["Te", 3.28], ["Te", 3.32], ["Te", 3.32]]}], "atoms_that_took_a_like_atom's_site": 0, "stored_energy_eV": 1.1, "stored_as_percent_of_the_kick": 9}, "energies_by_method": {"about": "Single points in VASP, without spin, on the r²SCAN structures from the kick of 11.9 eV, each less the perfect cell's energy in the same method. They show how far the methods agree on the energies behind the threshold, and aren't thresholds themselves.", "potential_energy_of_its_highest_frame": {"r²SCAN": {"eV": 9.07}, "PBEsol": {"eV": 7.68, "percent_over_r²SCAN": -15.4}, "RPBE": {"eV": 8.09, "percent_over_r²SCAN": -10.8}, "HSE06": {"eV": 9.14, "percent_over_r²SCAN": 0.7}, "with_other_settings": {"r²SCAN on four k-points": {"eV": 9.02, "percent_over_r²SCAN": -0.6}, "r²SCAN at 500 eV, with the PAW files Sb_d_GW, Te_GW": {"eV": 9.01, "percent_over_r²SCAN": -0.7}}, "the_methods_agree_on_its_sign": true}, "energy_stored_in_the_relaxed_damage": {"r²SCAN": {"eV": 1.1}, "PBEsol": {"eV": 0.99, "percent_over_r²SCAN": -10.3}, "RPBE": {"eV": 1.12, "percent_over_r²SCAN": 2.2}, "HSE06": {"eV": 0.97, "percent_over_r²SCAN": -12.1}, "with_other_settings": {"r²SCAN on four k-points": {"eV": 1.09, "percent_over_r²SCAN": -0.5}, "r²SCAN at 500 eV, with the PAW files Sb_d_GW, Te_GW": {"eV": 1.11, "percent_over_r²SCAN": 0.6}}, "the_methods_agree_on_its_sign": true}, "spin": "In r²SCAN, a start from parallel moments on the atoms around the damage finds no lower state with spin."}, "projectiles_from_r²SCAN's_threshold_for_any_damage": {"about": "The least energy with which each could hand a free atom of this element 11.4 eV, in one head-on collision. These aren't a real ion's thresholds: it loses energy on its way in and pushes on several atoms at once, but in a compound can hand on more by way of another element's atom.", "ions_eV": {"H": 366.0, "He": 96.6, "B": 39.6, "F": 25.3, "Ar": 15.7, "As": 12.2, "Xe": 11.4}, "electron_keV": 458.0}, "repeats": [{"method": "r²SCAN as above, in steps of 9.5% down to half the threshold, to see whether the search had passed over a window of damage", "kicks_that_left_no_damage_eV": [5.76, 6.31, 6.91, 7.57, 8.29, 9.09, 9.95, 10.9], "kicks_that_left_damage_eV": []}], "doubts": ["Some of these results are doubtful; see the notes after them."], "structures": {"about": "Lengths are in Å, positions are Cartesian, and atoms are counted from 0.", "primitive_cell": {"symbols": ["Sb", "Sb", "Te", "Te", "Te"], "cell": [[2.1429, 1.2372, 10.3616], [-2.1429, 1.2372, 10.3616], [0.0, -2.4744, 10.3616]], "positions": [[0.0, 0.0, 12.3389], [0.0, 0.0, 18.7458], [0.0, 0.0, 0.0], [0.0, 0.0, 6.6796], [0.0, 0.0, 24.4051]]}, "struck_atom_of_the_primitive_cell": 3, "supercell_in_primitive_vectors": [[-4, 1, 2], [0, 3, -4], [0, -4, 3]], "struck_atom_of_the_supercell": {"number": 3, "starts_at": [-2.148, -13.604, -14.039]}, "supercell_after_the_kick_of_11.9_eV": {"symbols": ["Sb", "Sb", "Te", "Te", "Te", "Sb", "Sb", "Te", "Te", "Te", "Sb", "Sb", "Te", "Te", "Te", "Sb", "Sb", "Te", "Te", "Te", "Sb", "Sb", "Te", "Te", "Te", "Sb", "Sb", "Te", "Te", "Te", "Sb", "Sb", "Te", "Te", "Te", "Sb", "Sb", "Te", "Te", "Te", "Sb", "Sb", "Te", "Te", "Te", "Sb", "Sb", "Te", "Te", "Te", "Sb", "Sb", "Te", "Te", "Te", "Sb", "Sb", "Te", "Te", "Te", "Sb", "Sb", "Te", "Te", "Te", "Sb", "Sb", "Te", "Te", "Te", "Sb", "Sb", "Te", "Te", "Te", "Sb", "Sb", "Te", "Te", "Te", "Sb", "Sb", "Te", "Te", "Te", "Sb", "Sb", "Te", "Te", "Te", "Sb", "Sb", "Te", "Te", "Te", "Sb", "Sb", "Te", "Te", "Te", "Sb", "Sb", "Te", "Te", "Te", "Sb", "Sb", "Te", "Te", "Te", "Sb", "Sb", "Te", "Te", "Te", "Sb", "Sb", "Te", "Te", "Te", "Sb", "Sb", "Te", "Te", "Te", "Sb", "Sb", "Te", "Te", "Te", "Sb", "Sb", "Te", "Te", "Te", "Sb", "Sb", "Te", "Te", "Te"], "cell": [[-10.7144, -8.6604, -10.3616], [-6.4286, 13.6091, -10.3616], [8.5715, -12.3719, -10.3616]], "positions": [[-2.17, -13.6, -5.8], [-2.14, -13.61, -1.86], [-2.16, -13.61, -20.7], [-2.15, -13.6, -14.07], [-2.13, -13.61, 3.68], [-4.34, -9.92, -8.49], [-4.29, -9.84, -1.93], [-4.29, -9.9, -20.72], [-4.29, -9.91, -14.04], [-4.28, -9.89, 3.69], [-6.43, -6.16, -8.36], [-6.43, -6.18, -2.02], [-6.42, -6.21, -20.73], [-6.42, -6.17, -14.04], [-6.44, -6.18, 3.65], [-6.43, -8.66, 2.0], [-6.42, -8.67, 8.36], [-6.45, -8.64, -10.38], [-6.43, -8.66, -3.69], [-6.44, -8.66, 14.01], [-8.57, -2.47, -8.37], [-8.57, -2.48, -2.02], [-8.56, -2.44, -20.74], [-8.57, -2.48, -13.98], [-8.35, -2.6, 3.68], [-8.6, -4.99, 1.87], [-8.53, -4.98, 8.44], [-8.58, -4.94, -10.36], [-8.59, -4.94, -3.69], [-8.56, -4.94, 14.05], [-10.73, 1.25, -8.38], [-10.73, 1.22, -1.99], [-10.69, 1.21, -20.72], [-10.72, 1.23, -13.98], [-10.74, 1.52, 3.7], [-2.13, -6.21, -8.35], [-2.14, -6.16, -1.95], [-2.15, -6.17, -20.73], [-2.14, -6.19, -14.05], [-2.15, -6.16, 3.68], [-2.15, -8.64, 1.99], [-2.15, -8.68, 8.36], [-2.15, -8.67, -10.38], [-2.15, -8.6, -3.63], [-2.13, -8.69, 14.04], [-4.27, -2.47, -8.38], [-4.28, -2.48, -1.99], [-4.29, -2.48, -20.76], [-4.25, -2.51, -13.99], [-4.29, -2.45, 3.66], [-4.29, -4.9, 1.99], [-4.28, -4.95, 8.41], [-4.27, -4.96, -10.36], [-4.28, -4.94, -3.69], [-4.27, -4.96, 14.04], [-6.43, 1.25, -8.35], [-6.53, 1.18, -1.87], [-6.49, 1.2, -20.71], [-6.42, 1.25, -13.98], [-6.45, 1.22, 3.65], [-6.43, -1.19, 1.88], [-6.38, -1.26, 8.42], [-6.41, -1.23, -10.34], [-6.44, -1.22, -3.67], [-6.42, -1.24, 14.06], [-8.55, 2.45, 1.87], [-8.57, 2.53, 8.43], [-8.57, 2.49, -10.35], [-8.59, 2.45, -3.67], [-8.56, 2.49, 14.04], [2.15, -8.65, 1.96], [2.12, -8.69, 8.33], [2.14, -8.66, -10.34], [2.14, -8.65, -3.67], [2.15, -8.67, 14.08], [0.01, -2.48, -8.4], [0.01, -2.45, -2.03], [-0.01, -2.44, -20.72], [-0.01, -2.49, -14.05], [0.01, -2.47, 3.68], [-0.01, -4.92, 1.99], [-0.02, -4.97, 8.4], [0.03, -4.97, -10.34], [0.0, -4.94, -3.69], [0.01, -4.94, 14.03], [-2.14, 1.25, -8.37], [-2.17, 1.27, -2.02], [-2.13, 1.26, -20.73], [-2.14, 1.23, -14.05], [-2.13, 1.23, 3.68], [-2.14, -1.23, 1.97], [-2.11, -1.24, 8.31], [-2.14, -1.24, -10.36], [-2.16, -1.22, -3.7], [-2.14, -1.24, 14.04], [-4.3, 2.47, 2.0], [-4.28, 2.47, 8.39], [-4.29, 2.47, -10.37], [-4.31, 2.46, -3.68], [-4.26, 2.49, 14.0], [-6.44, 6.19, 2.01], [-6.42, 6.2, 8.37], [-6.43, 6.2, -10.37], [-6.45, 6.18, -3.7], [-6.43, 6.2, 14.01], [6.46, -8.7, 1.86], [6.4, -8.69, 8.44], [6.41, -8.66, -10.36], [6.44, -8.66, -3.67], [6.43, -8.66, 14.05], [4.26, -4.9, 1.9], [4.23, -4.97, 8.43], [4.28, -4.96, -10.36], [4.29, -4.94, -3.67], [4.28, -4.94, 14.04], [2.12, -1.21, 1.97], [2.11, -1.25, 8.33], [2.14, -1.25, -10.38], [2.15, -1.22, -3.68], [2.15, -1.24, 14.04], [-0.01, 2.48, 1.95], [0.01, 2.57, 8.49], [0.01, 2.45, -10.37], [-0.01, 2.5, -3.69], [0.01, 2.47, 14.01], [0.01, 0.0, 12.35], [-0.01, -0.02, 18.7], [0.0, 0.01, 0.0], [0.0, -0.01, 6.67], [0.0, 0.01, 24.4], [-2.16, 6.18, 2.01], [-2.14, 6.17, 8.35], [-2.13, 6.18, -10.39], [-2.19, 6.17, -3.64], [-2.39, 6.03, 14.06], [-4.28, 9.9, 1.93], [-4.21, 9.86, 8.48], [-4.31, 9.92, -10.37], [-4.29, 9.87, -3.68], [-4.29, 9.9, 14.01]]}}, "notes_on_the_results": {"doubts": ["At 11.9 eV an atom ends 0.86 bonds from its own site, close to where that site would count as empty or not, so the threshold for a vacancy may rest on our choice of that limit."]}, "run_times": ["r²SCAN+rVV10 relaxation of the crystal's own cell in VASP (5 atoms): 5,179 s on 16 vCPUs (AMD EPYC).", "r²SCAN relaxation in VASP (140 atoms): 598 s on 32 vCPUs (AMD EPYC).", "a leg of a r²SCAN trajectory in VASP, 16 runs (140 atoms): 1,080 to 3,729 s each on 32 vCPUs (AMD EPYC, Intel Xeon).", "r²SCAN relaxation after a trajectory, in VASP (140 atoms): 693 s on 32 vCPUs (AMD EPYC).", "single points in VASP (r²SCAN, PBEsol, RPBE), 3 runs (140 atoms): 179 to 309 s each on 32 vCPUs (AMD EPYC).", "single point in VASP (r²SCAN), 7 runs (140 atoms): 286 to 7,426 s each on 32 vCPUs (AMD EPYC, Intel Xeon).", "single points in VASP (r²SCAN, HSE06), 3 runs (140 atoms): 3,544 to 4,995 s each on 32 vCPUs (AMD EPYC, Intel Xeon).", "r²SCAN single point in VASP, with Bader's charges by critic2 (140 atoms): 302 s on 32 vCPUs (Intel Xeon)."]}